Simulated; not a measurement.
{"formula": "MgZr3Co8", "space_group": "R3m", "property": "electric field gradients and quadrupole couplings", "method": {"name": "r²SCAN", "program": "dft", "known_error": "In our tests on 74 crystals, none a known magnet or with a U, 83 quadrupole couplings lay typically 10% from the measured ones, but small ones can be far off, and in four salts with nearly degenerate d orbitals Fe's Mössbauer splittings were mostly 1.6 to 3 times too large."}, "notes": ["The gradients are for atoms at rest. Vzz is the tensor's principal value of largest size. A coupling is the size of eQVzz/h, for the isotope's tabulated quadrupole moment Q (Stone, IAEA, INDC(NDS)-0833, 2021). A site's number counts its element's sites in the structure's order.", "The gradients are those of the magnetic state, whose order, uneven filling of the orbitals or slight distortion can give a site a gradient or an asymmetry that the structure's symmetry forbids. Where it makes a site's atoms differ, the largest is given. An NQR line leaves out the hyperfine field of that order, which would split it.", "The remaining notes are on the crystal's structure and ground state.", "r²SCAN puts the magnetic metals Cr, Fe and Co too low in energy beside many of their compounds, so one that has been made can seem unstable, most of all where that element is among its competing phases.", "r²SCAN can give a metal moments that are too large, or that the real one lacks, and can choose the wrong order."], "caution": "Some of these results are doubtful; see the notes after them.", "values": {"sites": {"Mg": {"Vzz_1e21_V_per_m2": 0.03}, "Zr1": {"Vzz_1e21_V_per_m2": 1.33, "asymmetry": 0.0, "isotope": "91Zr", "quadrupole_coupling_size_MHz": 5.66, "highest_NQR_line_MHz": 1.7}, "Zr2": {"Vzz_1e21_V_per_m2": -0.75, "asymmetry": 0.0, "isotope": "91Zr", "quadrupole_coupling_size_MHz": 3.19, "highest_NQR_line_MHz": 0.956}, "Zr3": {"Vzz_1e21_V_per_m2": -0.91, "asymmetry": 0.0, "isotope": "91Zr", "quadrupole_coupling_size_MHz": 3.86, "highest_NQR_line_MHz": 1.16}, "Co1": {"Vzz_1e21_V_per_m2": -4.19, "asymmetry": 0.0, "Vzz_axis": "along c", "isotope": "59Co", "quadrupole_coupling_size_MHz": 42.5, "highest_NQR_line_MHz": 9.11}, "Co2": {"Vzz_1e21_V_per_m2": -4.03, "asymmetry": 0.0, "Vzz_axis": "along c", "isotope": "59Co", "quadrupole_coupling_size_MHz": 40.9, "highest_NQR_line_MHz": 8.76}, "Co3": {"Vzz_1e21_V_per_m2": -4.67, "asymmetry": 0.24, "Vzz_axis": "at 32° to its shortest bond (to Co)", "isotope": "59Co", "quadrupole_coupling_size_MHz": 47.4, "highest_NQR_line_MHz": 10.1}, "Co4": {"Vzz_1e21_V_per_m2": -3.97, "asymmetry": 0.53, "Vzz_axis": "at 32° to its shortest bond (to Co)", "isotope": "59Co", "quadrupole_coupling_size_MHz": 40.3, "highest_NQR_line_MHz": 8.39}}}, "structure": {"cell": {"a": 4.877, "c": 23.941}, "sites": [["Mg", "3a", 0, 0, 0], ["Zr", "3a", 0, 0, 0.1225], ["Zr", "3a", 0, 0, 0.503], ["Zr", "3a", 0, 0, 0.6301], ["Co", "3a", 0, 0, 0.3138], ["Co", "3a", 0, 0, 0.8143], ["Co", "9b", 0.1672, 0.8328, 0.3977], ["Co", "9b", 0.1672, 0.8328, 0.8975]], "relaxed_in": "r²SCAN", "starting_structure": "a calculated one from the Alexandria database"}, "ground_state": {"method": "r²SCAN", "program": "dft", "energy_above_hull_meV_per_atom": 17, "magnetic_order": "ferromagnetic"}, "notes_on_the_results": {"notes": ["By Löwdin's projections, Co1's d orbitals hold 7.84 electrons, and dxy + dx²−y² − (dxz + dyz)/2 − dz² is +0.04, with z along the axis of Vzz; Co2's d orbitals hold 7.80 electrons, and dxy + dx²−y² − (dxz + dyz)/2 − dz² is +0.03, with z along the axis of Vzz; Co3's d orbitals hold 7.82 electrons, and dxy + dx²−y² − (dxz + dyz)/2 − dz² is +0.02, with z along the axis of Vzz. These counts move charge from anions to cations, so they compare only between sites with like neighbours, and to about 0.03 electron. A positive imbalance makes Vzz more positive, but uneven p orbitals, which aren't counted, often outweigh it.", "At Mg, Zr1, Zr2 and Zr3, a coarser mesh of k-points may change the gradient by up to a quarter, or by 0.04 × 10²¹ V/m² where it is small.", "At Mg the asymmetry comes out as 0.00, and 25Mg's coupling and highest NQR line as 0.135 and 0.04 MHz. Only Vzz is given as a value, and it shows only that the gradient is near zero, since in a metal so small a one may be mostly the k-mesh's noise."]}, "run_times": {"this_property": ["r²SCAN single point with electric field gradients, 2 runs (12 atoms, spin-polarised): 1.7 min (500 k-points) and 1.8 min (1,323 k-points) on 16 vCPUs (AMD EPYC).", "r²SCAN single point (12 atoms, 784 k-points, spin-polarised): 1.7 min on 16 vCPUs (AMD EPYC).", "Together these used 82 vCPU-minutes."]}}